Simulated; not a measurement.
{"formula": "CdZnSe2", "space_group": "P-4m2", "property": "point defect", "of": {"defect": "N on Se's site"}, "method": {"name": "r²SCAN+rVV10 supercell at one k-point, searched from several starting structures in PBEsol, corrected for its size, and set against HSE06's band edges", "program": "VASP 6.6.1, with our DFT code for the band edges and the permittivity, and pydefect 0.10.1 for the correction", "known_error": "Twenty-four acceptors' levels were 0.26 eV from measured ones on average, and mostly too deep, and localised holes were up to 0.8 eV too deep; formation energies were 0.5 eV off for Schottky and Frenkel pairs, nearly all in halides, and a like calculation of neutral oxygen vacancies was 0.8 eV off."}, "notes": ["Charges from +3 to −1 were calculated, in a supercell of 48 atoms whose images lie 11.0 Å apart. There, at one mean-value k-point, away from Γ, VASP relaxed 13 defect structures with PBEsol, and then, with r²SCAN+rVV10, the best at each charge that the defect held. A relaxation stops, often at its first step in the second functional, once it is predicted to gain under 4 meV more in the first or 8 meV in the second, and that gain is counted. One that runs out of steps may have up to 50 meV left. The size correction (after Kumagai and Oba) uses a static permittivity of 9.6 to 9.8 by axis.", "N₂ is taken as no richer than at 1000 K and 1 bar, and all else is at 0 K.", "Only the nearest neighbours are listed, so longer bonds may be left out.", "The remaining notes are on the crystal's structure and ground state.", "The gap in r²SCAN+rVV10 is typically 20 to 30% too narrow, by our tests."], "caution": "Some of these results are doubtful; see the notes after them.", "values": {"host_band_gap_eV": 1.84, "stable_charges": [0, -1], "further_charges_may_be_stable": true, "transition_levels": [{"charges": "0/-1", "above_valence_band_eV": 0.23, "below_conduction_band_eV": 1.61}], "formation_energy_with_fermi_level_at_valence_band_top_eV": {"+1": 3.78, "0": 3.06, "-1": 3.29}, "formation_energy_with_fermi_level_in_mid_gap_eV": 2.37, "growth_for_these_energies": {"favours_the_defect": "most", "chemical_potentials_from_elements_at_0_K_eV": {"N": -1.03, "Se": -1.45}, "in_equilibrium_with": ["the phases into which the crystal would decompose, in its place", "elemental Cd", "N₂ gas at 1000 K and 1 bar", "solid ZnSe from the Materials Project"]}, "unpaired_electrons": {"0": 1, "-1": 0}}, "structure": {"cell": {"a": 4.125, "c": 5.939}, "sites": [["Cd", "1a", 0, 0, 0], ["Zn", "1c", 0.5, 0.5, 0.5], ["Se", "2g", 0, 0.5, 0.2739]], "relaxed_in": "r²SCAN+rVV10", "starting_structure": "a calculated one from the Materials Project"}, "ground_state": {"method": "r²SCAN+rVV10", "program": "our DFT code", "energy_above_hull_meV_per_atom": 14, "magnetic_order": "none"}, "notes_on_the_results": {"notes": ["Aligned by the mean electrostatic potential, HSE06's valence-band top lies 0.29 eV below r²SCAN+rVV10's, and its conduction-band bottom 0.25 eV above r²SCAN+rVV10's, whose gap is 1.29 eV with the supercell's settings. Unless it is said below, a deep level stays put while those edges move, so its depth changes by that edge's shift.", "At the level (0/−1) the hole is localised on a single N (one with 2 Cd and 2 Zn neighbours), though it is at the point of spreading. Its energy is taken from the orbital that it empties, in the distorted cell with that orbital filled, since r²SCAN would spread it out, and moves with the valence-band top from r²SCAN to HSE06. In our tests holes that spread this far over their neighbours came out 0.2 to 0.3 eV too deep in a cell of the usual size. So this acceptor may really be shallow. It isn't known whether the defect can turn positive, since no starting structure put a second hole into the first one's distortion.", "At a charge of −1, it has 2 Zn at 1.95 Å and 2 Cd at 2.19 Å, where Se had 2 Zn at 2.46 Å and 2 Cd at 2.63 Å. At a charge of 0 the defect has the localised hole. 30% of its orbital is on one N, with 17% in all on two Se nearby. The N's 2 bonds to Zn, of 1.95 Å, lengthen by 0.02 Å, and its 2 bonds to Cd, of 2.19 Å, lengthen by between 0.06 and 0.09 Å.", "At a charge of +1 it or the atoms near it can rearrange, but the best such structure that was found misses being stable by 0.72 eV where it comes nearest: it has 2 Zn at 1.99 to 2.02 Å, 1 Se at 2.00 Å and 1 Cd at 2.28 Å, where Se had 2 Zn at 2.46 Å and 2 Cd at 2.63 Å (of which 1 Cd is now 4.30 Å away), and lies 1.1 Å off the site, and one Se atom has moved 0.9 Å towards the defect's site.", "These energies put the crystal 14 meV per atom above its competing phases of other formulas, which is within the functional's error, so it is taken as level with them, which narrows the chemical potentials' range or fixes them.", "The following capture's numbers are only for information, and aren't settled, since the carrier is loosely trapped, and in GaN such a one's emission came out 0.8 eV too low. At a charge of 0 the defect can capture an electron from the conduction-band bottom, which frees 1.61 eV. The atoms then move, by 1.9 amu^½ Å in mass-weighted distance, and give 0.20 eV to phonons, so the emission peaks at 1.42 eV. Of that relaxation, 0.09 eV is the correction for the cell's size, mostly for the ions' polarisation beyond it. The motion and its forces are only those within the cell. By the forces that set off that motion, the phonons' mean energy is 28 meV, and so the Huang–Rhys factor is 6.9. That makes the band 0.18 eV wide at half its height in the cold, and 0.25 eV at 300 K. The two states' parabolas cross 2.6 eV up, which is the classical barrier to capture without light. Any error in HSE06's gap passes into these energies.", "The remaining notes are on the crystal's structure and ground state.", "Another structure of this formula, one built by analogy in space group I-42d, lies 10 meV per atom below the crystal."]}, "run_times": {"this_property": ["Our DFT code, r²SCAN single point, 2 runs (4 atoms): 8 s (96 k-points) and 8 s (392 k-points) on 4 vCPUs (AMD EPYC).", "Our DFT code, r²SCAN single point with band energies, 3 runs (4 atoms): from 6 s (96 k-points, bands at 3 k-points) to 13 s (245 k-points, bands at 4 k-points) on 4 vCPUs, summing to 28 s.", "Our DFT code, HSE06 single point (4 atoms, 245 k-points): 20 s on 16 vCPUs (AMD EPYC).", "Our DFT code, r²SCAN DFPT Γ-point phonons, permittivity and Born charges with their ground state (4 atoms, 216 k-points, 1,000-point k-mesh for the density and further k-points of its own for the field's response): 3.3 min on 4 vCPUs (Intel Xeon).", "pydefect, finite-size charge corrections, 21 runs: 2 to 4 s each on 4 vCPUs, summing to 57 s.", "Its runs, timed or not, include those on the perfect crystal, and any on an element, but not those behind its hull of competing phases."]}}